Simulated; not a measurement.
{"formula": "BaCoAgP", "space_group": "P4/nmm", "property": "electric field gradients and quadrupole couplings", "method": {"name": "r²SCAN", "program": "dft", "known_error": "In our tests on 74 crystals, none a known magnet or with a U, 83 quadrupole couplings lay typically 10% from the measured ones, but small ones can be far off, and in four salts with nearly degenerate d orbitals Fe's Mössbauer splittings were mostly 1.6 to 3 times too large."}, "notes": ["The gradients are for atoms at rest. Vzz is the tensor's principal value of largest size. A coupling is the size of eQVzz/h, for the isotope's tabulated quadrupole moment Q (Stone, IAEA, INDC(NDS)-0833, 2021).", "The gradients are those of the magnetic state, whose order, uneven filling of the orbitals or slight distortion can give a site a gradient or an asymmetry that the structure's symmetry forbids. Where it makes a site's atoms differ, the largest is given. An NQR line leaves out the hyperfine field of that order, which would split it.", "The remaining notes are on the crystal's structure and ground state.", "r²SCAN puts the magnetic metals Cr, Fe and Co too low in energy beside many of their compounds, so one that has been made can seem unstable, most of all where that element is among its competing phases.", "r²SCAN can give a metal moments that are too large, or that the real one lacks, and can choose the wrong order."], "caution": "Some of these results are doubtful; see the notes after them.", "values": {"sites": {"Ba": {"Vzz_1e21_V_per_m2": -13.8, "asymmetry": 0.0, "isotope": "137Ba", "quadrupole_coupling_size_MHz": 78.9, "highest_NQR_line_MHz": 39.4}, "Co": {"Vzz_1e21_V_per_m2": -2.51, "asymmetry": 0.0, "Vzz_axis": "along c", "isotope": "59Co", "quadrupole_coupling_size_MHz": 25.5, "highest_NQR_line_MHz": 5.46}, "Ag": {"Vzz_1e21_V_per_m2": 12.6, "asymmetry": 0.0}, "P": {"Vzz_1e21_V_per_m2": 0.18, "asymmetry": 0.0}}}, "structure": {"origin_choice": 2, "cell": {"a": 3.86, "c": 11.717}, "sites": [["Ba", "2c", 0.25, 0.25, 0.2447], ["Co", "2a", 0.75, 0.25, 0], ["Ag", "2b", 0.75, 0.25, 0.5], ["P", "2c", 0.25, 0.25, 0.9068]], "relaxed_in": "r²SCAN", "starting_structure": "a calculated one from the Alexandria database"}, "ground_state": {"method": "r²SCAN", "program": "dft", "energy_above_hull_meV_per_atom": 67, "magnetic_order": "antiferromagnetic", "kind_of_order_is_decided_in_this_method": false}, "notes_on_the_results": {"notes": ["By Löwdin's projections, Co's d orbitals hold 7.97 electrons, and dxy + dx²−y² − (dxz + dyz)/2 − dz² is −0.23, with z along the axis of Vzz. These counts move charge from anions to cations, so they compare only between sites with like neighbours, and to about 0.03 electron. A positive imbalance makes Vzz more positive, but uneven p orbitals, which aren't counted, often outweigh it.", "At Ba, Ag and P, a coarser mesh of k-points may change the gradient by up to a quarter, or by 0.04 × 10²¹ V/m² where it is small.", "The remaining notes are on the crystal's structure and ground state.", "The magnetic order is undecided, since the lowest states are too close to rank with confidence."]}, "run_times": {"this_property": ["r²SCAN single point with electric field gradients, 2 runs (16 atoms, spin-polarised): 28 s (324 k-points) and 44 s (576 k-points) on 16 vCPUs (AMD EPYC).", "r²SCAN single point (16 atoms, 392 k-points, spin-polarised): 42 s on 16 vCPUs (AMD EPYC).", "Together these used 30 vCPU-minutes."]}}